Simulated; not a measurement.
{"material": "amorphous SiO₂/largely crystalline HfO₂ with an oxide layer of 75% Mo and 25% Ge", "family": "dipole layers between amorphous silica and largely crystalline hafnia", "design": {"dopant": "Ge", "codopant": "Mo", "share": 75}, "added_cations_1e14_per_cm2": {"Ge": 1.81, "Mo": 5.44}, "method": "Learned potentials made this structure. NEP89 quenched the two films, and PET-MAD relaxed them, and then, with every mass set to 25 u, melted the middle of the stack at 5000 K, held it at 3200 K for 4.5 ps, cooled it to 1400 K in 9 ps and then to 100 K, and relaxed it. r²SCAN at 500 eV (PAW, Γ point, dipole correction) then relaxed it for up to 12 steps, towards 0.12 eV/Å. Atoms tagged 0 stayed where the potentials put them, and those tagged 2 moved as one body. The undoped stacks' and crystalline oxides' values were calculated beforehand in the DFT code, with the same PAW files. A threshold shift is the vacuum step of a blank, which is the same stack with a layer of HfO₂, less this stack's.", "check_against_measurements": "This method missed its check: for six elements, differences between mean shifts were 0.32 V off, where 0.25 was allowed and predicting no change gives 0.44. That supports a large change's direction, and not its size. The other quantities are unchecked. No measured shift was compared for Ge. No measured shift was compared for Mo.", "limits": "There is no silicon channel, gate metal or fixed charge, and the layer was put at the interface by hand. The potentials have no explicit long-range electrostatics. PET-MAD's energies favour large dipoles more than r²SCAN's do, so it probably exaggerates differences between layers. The slab's free faces can set its gap. The melt's height is fixed by an assumed volume for each oxide, which the added thickness mostly repeats.", "note": "This is one small glass. Its step scatters from glass to glass by 0.6 to 1.2 V, depending on the layer, so only the mean of many is a prediction. A state's shares are as the DFT code divides it among the atoms, and another division would give other shares.", "zero_of_the_shifts": "The blank only adds HfO₂ to HfO₂, which should shift nothing, yet its vacuum step lies 0.26 ± 0.05 V from that of the stack with no layer, for an unknown cause. So the zero of these shifts is unsure by about that much, and those from the blank were mostly more negative than the measured ones. This layer's mean shift is negative from the blank and positive from the stack with no layer, so the calculation doesn't show which way it moves a threshold.", "threshold_shift_of_all_cells_V": {"mean": -0.179, "standard_error": 0.084, "cells": 123, "mean_from_the_stack_with_no_layer": 0.086}, "r2SCAN": {"vacuum_step_hafnia_less_silica_eV": -0.921, "slab_gap_eV": 1.967, "highest_filled_state_shares": {"Si": 0.0, "O": 0.96, "Hf": 0.04, "Ge": 0.0, "Mo": 0.0}, "lowest_empty_state_shares": {"Si": 0.02, "O": 0.37, "Hf": 0.0, "Ge": 0.0, "Mo": 0.61}, "threshold_shift_V": -1.101, "largest_force_left_eV_per_angstrom": 0.138, "dopants": {"Ge": {"effective_coordination_number": 3.97, "oxygen_bond_angstrom": 1.744, "share_of_its_oxygens_on_Si": 0.12, "share_of_its_oxygens_on_Hf": 0.75}, "Mo": {"effective_coordination_number": 4.07, "oxygen_bond_angstrom": 1.784, "share_of_its_oxygens_on_Si": 0.24, "share_of_its_oxygens_on_Hf": 0.48}}, "Si_O_Si_bridges": 43, "oxygens_on_one_Si": 10, "O_O_bonds": 0}, "structure_from_the_learned_potentials": {"cell_angstrom": [10.5, 10.5, 31.0], "elements": "Si O Si O Si O Si Si O O O Si O Si O O O Si O O O O Si O Si O O O O Si O O O O O O Si Si Si Si Si O O O O O Si O O O O O O O O O Si O O O Si Si O O O Si O Si O O Si Si O O Hf Hf O O Hf O Hf O O O O Hf Hf O Hf O Hf O O Hf O O O O O Hf O Hf O O O O Hf O O O O Hf O O Hf O O Hf Hf O O Hf O Hf Hf O Hf O O O Hf O O O Hf O O O O O O Hf Hf O O Ge O O Mo O O O Mo Mo O Ge O O Mo O Mo O O O O O O O O Mo O O O O", "tags": "010100001111110111111101100110010010111010000111100000100001010011010010121221122121122112221112211121211111221211112211122212121221221222121222111111111111111111111111111111", "positions_angstrom": [[3.743, 9.258, 7.57], [5.119, 4.04, 11.289], [0.996, 9.025, 6.728], [3.767, 1.855, 11.311], [5.669, 6.847, 7.736], [3.729, 0.395, 7.783], [1.188, 6.043, 6.409], [9.689, 3.949, 6.178], [7.862, 10.29, 13.069], [1.559, 8.187, 12.761], [9.491, 4.115, 12.465], [8.704, 0.967, 9.617], [1.045, 7.386, 10.387], [1.556, 4.22, 11.078], [6.398, 7.084, 9.161], [0.48, 7.451, 15.742], [3.165, 2.577, 13.897], [8.88, 5.462, 13.15], [0.261, 4.488, 10.157], [8.341, 10.049, 10.407], [3.674, 5.22, 14.92], [1.449, 2.846, 11.96], [3.985, 4.706, 6.53], [9.411, 1.777, 13.45], [2.662, 1.888, 12.501], [5.349, 4.508, 5.605], [6.988, 3.467, 7.438], [9.2, 1.985, 10.777], [2.217, 0.399, 12.96], [10.188, 5.199, 8.843], [9.614, 4.097, 7.805], [10.316, 10.041, 12.333], [8.946, 6.193, 9.128], [3.477, 3.138, 6.769], [1.733, 5.516, 12.063], [4.702, 2.614, 8.851], [6.658, 4.278, 11.717], [7.855, 4.908, 18.143], [4.171, 3.108, 10.327], [4.295, 1.884, 7.466], [8.863, 2.654, 12.208], [2.595, 9.152, 6.421], [4.532, 5.652, 7.781], [8.241, 4.316, 5.472], [0.747, 9.041, 8.339], [2.836, 4.011, 10.1], [0.901, 6.914, 11.966], [9.882, 6.63, 12.518], [8.987, 5.501, 14.741], [8.18, 1.117, 6.434], [0.695, 7.567, 6.062], [9.844, 1.242, 8.443], [0.072, 10.287, 6.24], [0.232, 5.026, 5.591], [1.773, 9.85, 10.663], [2.716, 5.594, 6.005], [6.854, 4.629, 6.287], [5.634, 1.477, 6.654], [7.288, 1.22, 8.845], [7.241, 2.839, 12.182], [9.772, 1.103, 6.792], [9.385, 0.172, 13.479], [5.046, 8.304, 7.233], [3.22, 8.6, 8.963], [5.571, 6.668, 16.027], [7.603, 6.378, 9.935], [6.85, 6.189, 6.797], [1.704, 8.656, 9.58], [0.929, 5.877, 8.02], [10.278, 2.436, 5.994], [1.392, 9.722, 12.221], [7.044, 1.832, 7.349], [10.232, 0.119, 19.583], [3.108, 3.103, 23.515], [5.106, 3.104, 21.135], [1.859, 6.595, 25.101], [5.962, 4.849, 25.525], [9.604, 8.314, 21.903], [8.452, 8.248, 18.807], [0.712, 4.846, 25.528], [1.86, 3.097, 25.101], [6.928, 1.836, 21.228], [8.357, 3.096, 23.516], [9.624, 1.672, 21.779], [6.758, 4.54, 21.484], [9.771, 8.345, 23.997], [7.109, 3.097, 25.102], [8.619, 4.151, 19.395], [10.267, 5.603, 19.835], [0.715, 8.346, 25.522], [4.522, 8.349, 23.997], [5.636, 10.099, 23.712], [6.3, 5.301, 18.284], [3.261, 6.565, 21.38], [4.212, 8.248, 17.705], [0.714, 1.347, 25.524], [8.356, 6.6, 23.515], [0.551, 4.959, 18.004], [1.802, 5.558, 20.298], [3.356, 9.985, 21.349], [3.155, 4.85, 25.474], [7.45, 6.504, 21.724], [0.385, 6.594, 23.712], [4.283, 4.873, 21.915], [4.371, 8.349, 21.961], [1.435, 9.886, 16.588], [6.553, 10.259, 21.233], [7.474, 9.925, 19.462], [0.387, 3.097, 23.711], [3.106, 10.096, 23.514], [4.546, 1.175, 21.881], [9.772, 4.845, 23.998], [8.332, 6.579, 19.999], [2.447, 9.592, 19.343], [10.311, 5.69, 16.184], [3.51, 3.112, 20.02], [8.406, 1.351, 25.473], [1.858, 10.096, 25.099], [5.79, 9.725, 18.042], [0.56, 3.15, 20.032], [2.671, 3.312, 16.876], [9.772, 1.348, 23.998], [5.964, 1.347, 25.527], [7.108, 6.598, 25.1], [8.373, 3.271, 21.325], [3.156, 8.347, 25.472], [2.181, 3.864, 18.848], [3.156, 1.349, 25.467], [6.653, 8.095, 13.36], [8.403, 4.848, 25.47], [4.522, 4.848, 23.998], [9.508, 4.984, 21.774], [8.407, 8.348, 25.474], [8.356, 10.099, 23.516], [0.408, 9.043, 20.725], [5.636, 3.098, 23.713], [3.107, 6.598, 23.515], [5.965, 8.35, 25.524], [2.028, 8.239, 21.453], [0.383, 10.096, 23.712], [8.788, 6.106, 17.561], [4.524, 1.347, 23.996], [7.11, 10.098, 25.102], [5.635, 6.599, 23.71], [3.998, 8.358, 14.374], [0.365, 1.48, 20.519], [9.138, 9.023, 17.168], [6.606, 7.89, 18.19], [6.298, 2.636, 17.366], [4.984, 10.074, 19.961], [6.893, 8.354, 21.633], [1.77, 1.632, 18.432], [5.578, 8.058, 14.883], [2.744, 3.857, 15.19], [3.51, 5.486, 17.933], [10.448, 9.054, 16.088], [6.038, 9.402, 15.944], [9.902, 10.14, 14.878], [4.859, 6.604, 18.08], [6.759, 0.94, 17.273], [7.275, 9.115, 11.732], [7.844, 7.47, 11.118], [7.249, 5.372, 12.804], [5.126, 2.997, 16.178], [10.474, 7.642, 19.34], [7.285, 4.857, 10.343], [4.065, 0.444, 17.41], [7.807, 3.679, 17.02], [1.055, 4.455, 15.069], [2.429, 0.113, 17.912], [5.804, 2.83, 19.048], [1.574, 0.489, 21.338], [4.668, 6.743, 19.88], [5.754, 9.538, 11.221]]}, "structure_after_r2SCAN": {"cell_angstrom": [10.5, 10.5, 31.0], "elements": "Si O Si O Si O Si Si O O O Si O Si O O O Si O O O O Si O Si O O O O Si O O O O O O Si Si Si Si Si O O O O O Si O O O O O O O O O Si O O O Si Si O O O Si O Si O O Si Si O O Hf Hf O O Hf O Hf O O O O Hf Hf O Hf O Hf O O Hf O O O O O Hf O Hf O O O O Hf O O O O Hf O O Hf O O Hf Hf O O Hf O Hf Hf O Hf O O O Hf O O O Hf O O O O O O Hf Hf O O Ge O O Mo O O O Mo Mo O Ge O O Mo O Mo O O O O O O O O Mo O O O O", "tags": "010100001111110111111101100110010010111010000111100000100001010011010010121221122121122112221112211121211111221211112211122212121221221222121222111111111111111111111111111111", "positions_angstrom": [[3.743, 9.258, 7.57], [5.164, 4.046, 11.317], [0.996, 9.025, 6.728], [3.807, 1.868, 11.317], [5.669, 6.847, 7.736], [3.729, 0.395, 7.783], [1.188, 6.043, 6.409], [9.689, 3.949, 6.178], [7.841, 10.405, 12.971], [1.664, 8.176, 12.723], [9.555, 4.137, 12.493], [8.712, 0.986, 9.617], [1.098, 7.373, 10.358], [1.587, 4.219, 11.052], [6.398, 7.084, 9.161], [0.595, 7.849, 15.809], [3.185, 2.661, 13.86], [8.985, 5.507, 13.172], [0.284, 4.483, 10.144], [8.436, 10.053, 10.376], [4.121, 5.287, 14.638], [1.468, 2.838, 11.92], [3.985, 4.706, 6.53], [9.472, 1.802, 13.444], [2.687, 1.91, 12.494], [5.349, 4.508, 5.605], [6.988, 3.467, 7.438], [9.186, 2.02, 10.775], [2.254, 0.417, 12.95], [10.188, 5.199, 8.843], [9.614, 4.097, 7.805], [10.343, 9.976, 12.503], [8.946, 6.193, 9.128], [3.477, 3.138, 6.769], [1.792, 5.509, 12.034], [4.702, 2.614, 8.851], [6.697, 4.325, 11.786], [8.235, 5.163, 18.148], [4.215, 3.122, 10.34], [4.295, 1.884, 7.466], [8.903, 2.688, 12.221], [2.595, 9.152, 6.421], [4.532, 5.652, 7.781], [8.241, 4.316, 5.472], [0.747, 9.041, 8.339], [2.883, 4.023, 10.095], [0.974, 6.916, 11.934], [9.947, 6.651, 12.442], [9.227, 5.65, 14.741], [8.18, 1.117, 6.434], [0.695, 7.567, 6.062], [9.844, 1.242, 8.443], [0.072, 10.287, 6.24], [0.232, 5.026, 5.591], [1.699, 9.869, 10.668], [2.716, 5.594, 6.005], [6.854, 4.629, 6.287], [5.634, 1.477, 6.654], [7.288, 1.22, 8.845], [7.284, 2.887, 12.241], [9.772, 1.103, 6.792], [9.342, 0.203, 13.529], [5.046, 8.304, 7.233], [3.22, 8.6, 8.963], [5.915, 6.83, 16.04], [7.616, 6.41, 9.95], [6.85, 6.189, 6.797], [1.706, 8.674, 9.582], [0.929, 5.877, 8.02], [10.278, 2.436, 5.994], [1.413, 9.722, 12.252], [7.044, 1.832, 7.349], [10.609, 0.494, 19.591], [3.592, 3.514, 23.469], [5.525, 3.484, 21.085], [2.343, 7.005, 25.055], [6.447, 5.26, 25.479], [10.124, 8.717, 21.844], [8.638, 8.673, 19.162], [1.197, 5.256, 25.482], [2.344, 3.508, 25.055], [7.375, 2.143, 21.267], [8.842, 3.507, 23.469], [10.121, 2.083, 21.762], [7.182, 4.884, 21.44], [10.255, 8.756, 23.951], [7.594, 3.508, 25.056], [9.042, 4.403, 19.372], [10.682, 5.921, 19.759], [1.199, 8.756, 25.476], [5.006, 8.76, 23.951], [6.121, 10.509, 23.666], [6.68, 5.556, 18.31], [3.667, 6.9, 21.314], [4.575, 8.481, 17.643], [1.199, 1.758, 25.478], [8.841, 7.011, 23.469], [0.977, 5.313, 17.917], [2.212, 5.94, 20.27], [3.756, 10.366, 21.292], [3.64, 5.261, 25.427], [7.912, 6.792, 21.693], [0.869, 7.004, 23.666], [4.733, 5.268, 21.881], [4.983, 8.852, 21.9], [1.476, 10.404, 16.47], [6.799, 10.638, 21.151], [7.67, 10.482, 19.358], [0.872, 3.508, 23.665], [3.59, 10.507, 23.468], [4.995, 1.545, 21.809], [10.256, 5.256, 23.952], [8.708, 6.783, 19.937], [2.701, 9.865, 19.141], [10.586, 6.022, 16.147], [3.971, 3.594, 19.934], [8.891, 1.761, 25.427], [2.342, 10.506, 25.052], [6.094, 10.052, 17.937], [1.01, 3.541, 19.978], [2.951, 3.625, 16.712], [10.256, 1.758, 23.951], [6.448, 1.758, 25.481], [7.592, 7.009, 25.054], [8.793, 3.584, 21.312], [3.641, 8.758, 25.426], [2.591, 4.188, 18.726], [3.64, 1.76, 25.42], [6.608, 8.208, 13.262], [8.888, 5.259, 25.424], [5.006, 5.259, 23.952], [9.883, 5.375, 21.741], [8.891, 8.759, 25.427], [8.84, 10.51, 23.47], [0.885, 9.367, 20.579], [6.12, 3.508, 23.667], [3.591, 7.008, 23.469], [6.449, 8.761, 25.478], [2.541, 8.649, 21.398], [0.867, 10.507, 23.665], [9.141, 6.333, 17.515], [5.008, 1.758, 23.95], [7.594, 10.508, 25.056], [6.12, 7.01, 23.664], [4.08, 8.478, 14.598], [0.799, 1.866, 20.458], [9.413, 9.446, 17.528], [6.961, 8.24, 18.225], [6.679, 2.908, 17.354], [5.227, 10.471, 19.81], [7.528, 8.7, 21.187], [2.225, 1.997, 18.422], [5.718, 8.208, 14.896], [2.982, 4.117, 15.018], [3.9, 5.77, 17.883], [10.499, 9.413, 16.244], [6.316, 9.573, 15.836], [9.594, 10.2, 15.005], [5.252, 6.877, 18.053], [7.012, 1.209, 17.06], [7.281, 9.178, 11.672], [7.866, 7.518, 11.108], [7.338, 5.405, 12.871], [5.453, 3.388, 16.289], [10.816, 7.94, 19.33], [7.306, 4.905, 10.406], [4.286, 0.606, 17.174], [8.199, 3.918, 17.03], [1.396, 4.92, 14.936], [2.655, 0.438, 17.759], [6.273, 3.033, 19.075], [2.055, 0.911, 21.225], [5.052, 7.06, 19.857], [5.804, 9.626, 11.058]]}, "run_times": ["melt and quench of 2 cells with the learned potential PET-MAD, 64 runs (174 atoms): 3,781 to 7,024 s each on 4 vCPUs (AMD EPYC, Intel Xeon).", "r²SCAN relaxation, 128 runs (174 atoms): 132 to 1,080 s each on 16 vCPUs (AMD EPYC, Intel Xeon).", "HSE06 single point, 3 runs (174 atoms): 662 to 1,084 s each on 16 vCPUs (AMD EPYC, Intel Xeon)."]}